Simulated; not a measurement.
{"series": "A molecule breaks one of a surface atom's bonds (the etchant: H₂O; the surface: Si(100)-(2×1), with one H on each dimer atom; the site: 1; the bond: to *Si (a back bond); the atom's end groups: (OH)₂; the atom's bonds to the solid: 2; the earlier steps: 1 × H₂O)", "what_changes": "the proton's relay", "about": "These values are gathered from the members' own records, and the series may have further members that aren't given here. A pair of members is compared in the methods that have both. The methods disagree on it if two put it in opposite orders, each by more than any stated margin, and it's otherwise too close to tell if one is within that margin. Signs are counted likewise. A percentage is null where the mean size is within the margin. Agreement between methods doesn't show that they're right.", "quantities": [{"quantity": "the barrier from the lowest earlier minimum on the surface to the saddle, in eV", "methods_and_checks": ["Plane-wave PAW DFT on slabs in the DFT code, with no zero-point terms. A learned potential proposed the structures, r²SCAN+rVV10 converged them, and any other method is a single point on those. Where 17 saddles from the same search were set against experiments, mostly for small molecules on silicon and metals, r²SCAN+rVV10's energy from the gas was off by 0.38 eV on average (70% of their mean size), and too low in 16. Against seven measured activation energies of eliminations from silanes, halodisilanes and germanes in the gas, r²SCAN+rVV10 with zero-point terms was off by 0.18 eV on average (8%), and missed our mark on the changes between like reactions (0.28 eV off, or about 100% of their mean size). On those molecules ωB97M-V (7%) and CCSD(T) (5%) met our marks. The highest step of one atom's removal didn't predict the measured activation energies of eight whole etches of Si and SiO₂, and missed our mark. Three of those, all by halogens or their atoms, had a stage for which no path to a stable product was found, and the other five were off by 0.8 eV on average (about 80%). RPBE has no dispersion term, so can put a state that dispersion binds, as it does a large adsorbed molecule, far too high. The methods' agreement is therefore also counted without it. A value “on a cluster” is a hybrid's on the slab, corrected to the named method on a cluster that is cut from it, and so isn't independent of that hybrid's."], "members": [{"member": "H₂O", "note": "Its own record lists a doubt.", "r²SCAN+rVV10": 1.41, "CCSD(T) on a cluster": 1.58, "HSE06-D3(BJ)": 1.47, "rev-vdW-DF2": 1.48, "RPBE": 1.8, "ωB97M-V on a cluster": 1.45}, {"member": "NH₃", "note": "Only a part of the step has a saddle."}, {"member": "none", "note": "Its own record lists a doubt.", "r²SCAN+rVV10": 1.32, "CCSD(T) on a cluster": 1.52, "HSE06-D3(BJ)": 1.31, "rev-vdW-DF2": 1.33, "RPBE": 1.51, "ωB97M-V": 1.41}], "agreement": {"margin": 0.03, "all methods but CCSD(T) on a cluster and RPBE and ωB97M-V on a cluster": {"on_each_member's_sign": {"agree": 2, "disagree": 0}, "on_each_pair's_order": {"agree": 1, "disagree": 0}}, "all methods": {"on_each_member's_sign": {"agree": 2, "disagree": 0}, "on_each_pair's_order": {"agree": 1, "disagree": 0}}, "HSE06-D3(BJ) against r²SCAN+rVV10": {"on_each_member's_sign": {"agree": 2, "disagree": 0}, "on_each_pair's_order": {"agree": 1, "disagree": 0}, "mean_difference": 0.025, "mean_absolute_difference_as_percent_of_the_mean_size": 2.6, "mean_absolute_difference_in_changes_between_members_as_percent_of_their_mean_size": 77.8}, "rev-vdW-DF2 against r²SCAN+rVV10": {"on_each_member's_sign": {"agree": 2, "disagree": 0}, "on_each_pair's_order": {"agree": 1, "disagree": 0}, "mean_difference": 0.04, "mean_absolute_difference_as_percent_of_the_mean_size": 2.9, "mean_absolute_difference_in_changes_between_members_as_percent_of_their_mean_size": 66.7}, "CCSD(T) on a cluster against r²SCAN+rVV10": {"on_each_member's_sign": {"agree": 2, "disagree": 0}, "on_each_pair's_order": {"agree": 1, "disagree": 0}, "mean_difference": 0.185, "mean_absolute_difference_as_percent_of_the_mean_size": 13.6, "mean_absolute_difference_in_changes_between_members_as_percent_of_their_mean_size": 33.3}, "RPBE against r²SCAN+rVV10": {"on_each_member's_sign": {"agree": 2, "disagree": 0}, "on_each_pair's_order": {"agree": 1, "disagree": 0}, "mean_difference": 0.29, "mean_absolute_difference_as_percent_of_the_mean_size": 21.2, "mean_absolute_difference_in_changes_between_members_as_percent_of_their_mean_size": 222.2}}}, {"quantity": "the largest rise on the whole way from the reactants to the products, any desorption included, in eV", "methods_and_checks": ["Plane-wave PAW DFT on slabs in the DFT code, with no zero-point terms. A learned potential proposed the structures, r²SCAN+rVV10 converged them, and any other method is a single point on those. Where 17 saddles from the same search were set against experiments, mostly for small molecules on silicon and metals, r²SCAN+rVV10's energy from the gas was off by 0.38 eV on average (70% of their mean size), and too low in 16. Against seven measured activation energies of eliminations from silanes, halodisilanes and germanes in the gas, r²SCAN+rVV10 with zero-point terms was off by 0.18 eV on average (8%), and missed our mark on the changes between like reactions (0.28 eV off, or about 100% of their mean size). On those molecules ωB97M-V (7%) and CCSD(T) (5%) met our marks. The highest step of one atom's removal didn't predict the measured activation energies of eight whole etches of Si and SiO₂, and missed our mark. Three of those, all by halogens or their atoms, had a stage for which no path to a stable product was found, and the other five were off by 0.8 eV on average (about 80%). RPBE has no dispersion term, so can put a state that dispersion binds, as it does a large adsorbed molecule, far too high. The methods' agreement is therefore also counted without it. A value “on a cluster” is a hybrid's on the slab, corrected to the named method on a cluster that is cut from it, and so isn't independent of that hybrid's."], "members": [{"member": "H₂O", "note": "Its own record lists a doubt.", "r²SCAN+rVV10": 1.41, "CCSD(T) on a cluster": 1.58, "HSE06-D3(BJ)": 1.47, "rev-vdW-DF2": 1.48, "RPBE": 1.8, "ωB97M-V on a cluster": 1.45}, {"member": "NH₃", "note": "Only a part of the step has a saddle."}, {"member": "none", "note": "Its own record lists a doubt.", "r²SCAN+rVV10": 1.32, "CCSD(T) on a cluster": 1.52, "HSE06-D3(BJ)": 1.31, "rev-vdW-DF2": 1.33, "RPBE": 1.51, "ωB97M-V": 1.41}], "agreement": {"margin": 0.03, "all methods but CCSD(T) on a cluster and RPBE and ωB97M-V on a cluster": {"on_each_member's_sign": {"agree": 2, "disagree": 0}, "on_each_pair's_order": {"agree": 1, "disagree": 0}}, "all methods": {"on_each_member's_sign": {"agree": 2, "disagree": 0}, "on_each_pair's_order": {"agree": 1, "disagree": 0}}, "HSE06-D3(BJ) against r²SCAN+rVV10": {"on_each_member's_sign": {"agree": 2, "disagree": 0}, "on_each_pair's_order": {"agree": 1, "disagree": 0}, "mean_difference": 0.025, "mean_absolute_difference_as_percent_of_the_mean_size": 2.6, "mean_absolute_difference_in_changes_between_members_as_percent_of_their_mean_size": 77.8}, "rev-vdW-DF2 against r²SCAN+rVV10": {"on_each_member's_sign": {"agree": 2, "disagree": 0}, "on_each_pair's_order": {"agree": 1, "disagree": 0}, "mean_difference": 0.04, "mean_absolute_difference_as_percent_of_the_mean_size": 2.9, "mean_absolute_difference_in_changes_between_members_as_percent_of_their_mean_size": 66.7}, "CCSD(T) on a cluster against r²SCAN+rVV10": {"on_each_member's_sign": {"agree": 2, "disagree": 0}, "on_each_pair's_order": {"agree": 1, "disagree": 0}, "mean_difference": 0.185, "mean_absolute_difference_as_percent_of_the_mean_size": 13.6, "mean_absolute_difference_in_changes_between_members_as_percent_of_their_mean_size": 33.3}, "RPBE against r²SCAN+rVV10": {"on_each_member's_sign": {"agree": 2, "disagree": 0}, "on_each_pair's_order": {"agree": 1, "disagree": 0}, "mean_difference": 0.29, "mean_absolute_difference_as_percent_of_the_mean_size": 21.2, "mean_absolute_difference_in_changes_between_members_as_percent_of_their_mean_size": 222.2}}}, {"quantity": "the saddle's energy from the gas, in eV", "methods_and_checks": ["Plane-wave PAW DFT on slabs in the DFT code, with no zero-point terms. A learned potential proposed the structures, r²SCAN+rVV10 converged them, and any other method is a single point on those. Where 17 saddles from the same search were set against experiments, mostly for small molecules on silicon and metals, r²SCAN+rVV10's energy from the gas was off by 0.38 eV on average (70% of their mean size), and too low in 16. Against seven measured activation energies of eliminations from silanes, halodisilanes and germanes in the gas, r²SCAN+rVV10 with zero-point terms was off by 0.18 eV on average (8%), and missed our mark on the changes between like reactions (0.28 eV off, or about 100% of their mean size). On those molecules ωB97M-V (7%) and CCSD(T) (5%) met our marks. The highest step of one atom's removal didn't predict the measured activation energies of eight whole etches of Si and SiO₂, and missed our mark. Three of those, all by halogens or their atoms, had a stage for which no path to a stable product was found, and the other five were off by 0.8 eV on average (about 80%). RPBE has no dispersion term, so can put a state that dispersion binds, as it does a large adsorbed molecule, far too high. The methods' agreement is therefore also counted without it. A value “on a cluster” is a hybrid's on the slab, corrected to the named method on a cluster that is cut from it, and so isn't independent of that hybrid's."], "members": [{"member": "H₂O", "note": "Its own record lists a doubt.", "r²SCAN+rVV10": 0.35, "CCSD(T) on a cluster": 0.63, "HSE06-D3(BJ)": 0.46, "rev-vdW-DF2": 0.48, "RPBE": 1.38, "ωB97M-V on a cluster": 0.47}, {"member": "NH₃", "note": "Only a part of the step has a saddle."}, {"member": "none", "note": "Its own record lists a doubt.", "r²SCAN+rVV10": 0.82, "CCSD(T) on a cluster": 1.07, "HSE06-D3(BJ)": 0.85, "rev-vdW-DF2": 0.87, "RPBE": 1.32, "ωB97M-V": 0.94}], "agreement": {"margin": 0.03, "all methods but CCSD(T) on a cluster and RPBE and ωB97M-V on a cluster": {"on_each_member's_sign": {"agree": 2, "disagree": 0}, "on_each_pair's_order": {"agree": 1, "disagree": 0}}, "all methods": {"on_each_member's_sign": {"agree": 2, "disagree": 0}, "on_each_pair's_order": {"agree": 0, "disagree": 1}}, "HSE06-D3(BJ) against r²SCAN+rVV10": {"on_each_member's_sign": {"agree": 2, "disagree": 0}, "on_each_pair's_order": {"agree": 1, "disagree": 0}, "mean_difference": 0.07, "mean_absolute_difference_as_percent_of_the_mean_size": 12.0, "mean_absolute_difference_in_changes_between_members_as_percent_of_their_mean_size": 17.0}, "rev-vdW-DF2 against r²SCAN+rVV10": {"on_each_member's_sign": {"agree": 2, "disagree": 0}, "on_each_pair's_order": {"agree": 1, "disagree": 0}, "mean_difference": 0.09, "mean_absolute_difference_as_percent_of_the_mean_size": 15.4, "mean_absolute_difference_in_changes_between_members_as_percent_of_their_mean_size": 17.0}, "CCSD(T) on a cluster against r²SCAN+rVV10": {"on_each_member's_sign": {"agree": 2, "disagree": 0}, "on_each_pair's_order": {"agree": 1, "disagree": 0}, "mean_difference": 0.265, "mean_absolute_difference_as_percent_of_the_mean_size": 45.3, "mean_absolute_difference_in_changes_between_members_as_percent_of_their_mean_size": 6.4}, "RPBE against r²SCAN+rVV10": {"on_each_member's_sign": {"agree": 2, "disagree": 0}, "on_each_pair's_order": {"agree": 0, "disagree": 1}, "mean_difference": 0.765, "mean_absolute_difference_as_percent_of_the_mean_size": 130.8, "mean_absolute_difference_in_changes_between_members_as_percent_of_their_mean_size": 112.8}}}, {"quantity": "the adsorption energy, in eV", "methods_and_checks": ["Plane-wave PAW DFT on slabs in the DFT code, with no zero-point terms. A learned potential proposed the structures, r²SCAN+rVV10 converged them, and any other method is a single point on those. Where 17 saddles from the same search were set against experiments, mostly for small molecules on silicon and metals, r²SCAN+rVV10's energy from the gas was off by 0.38 eV on average (70% of their mean size), and too low in 16. Against seven measured activation energies of eliminations from silanes, halodisilanes and germanes in the gas, r²SCAN+rVV10 with zero-point terms was off by 0.18 eV on average (8%), and missed our mark on the changes between like reactions (0.28 eV off, or about 100% of their mean size). On those molecules ωB97M-V (7%) and CCSD(T) (5%) met our marks. The highest step of one atom's removal didn't predict the measured activation energies of eight whole etches of Si and SiO₂, and missed our mark. Three of those, all by halogens or their atoms, had a stage for which no path to a stable product was found, and the other five were off by 0.8 eV on average (about 80%). RPBE has no dispersion term, so can put a state that dispersion binds, as it does a large adsorbed molecule, far too high. The methods' agreement is therefore also counted without it. A value “on a cluster” is a hybrid's on the slab, corrected to the named method on a cluster that is cut from it, and so isn't independent of that hybrid's."], "members": [{"member": "H₂O", "note": "Its own record lists a doubt.", "r²SCAN+rVV10": -1.06, "CCSD(T) on a cluster": -0.95, "HSE06-D3(BJ)": -1.01, "rev-vdW-DF2": -1.0, "RPBE": -0.42, "ωB97M-V on a cluster": -0.97}, {"member": "NH₃", "note": "Its own record lists a doubt.", "r²SCAN+rVV10": -1.05, "CCSD(T) on a cluster": -0.95, "HSE06-D3(BJ)": -1.03, "rev-vdW-DF2": -1.01, "RPBE": -0.44, "ωB97M-V on a cluster": -0.97}, {"member": "none", "note": "Its own record lists a doubt.", "r²SCAN+rVV10": -0.5, "CCSD(T) on a cluster": -0.45, "HSE06-D3(BJ)": -0.47, "rev-vdW-DF2": -0.46, "RPBE": -0.19, "ωB97M-V": -0.46}], "agreement": {"margin": 0.03, "all methods but CCSD(T) on a cluster and RPBE and ωB97M-V on a cluster": {"on_each_member's_sign": {"agree": 3, "disagree": 0}, "on_each_pair's_order": {"agree": 2, "disagree": 0, "too_close_to_tell": 1}}, "all methods": {"on_each_member's_sign": {"agree": 3, "disagree": 0}, "on_each_pair's_order": {"agree": 2, "disagree": 0, "too_close_to_tell": 1}}, "HSE06-D3(BJ) against r²SCAN+rVV10": {"on_each_member's_sign": {"agree": 3, "disagree": 0}, "on_each_pair's_order": {"agree": 2, "disagree": 0, "too_close_to_tell": 1}, "mean_difference": 0.0333, "mean_absolute_difference_as_percent_of_the_mean_size": 3.8, "mean_absolute_difference_in_changes_between_members_as_percent_of_their_mean_size": 5.4}, "rev-vdW-DF2 against r²SCAN+rVV10": {"on_each_member's_sign": {"agree": 3, "disagree": 0}, "on_each_pair's_order": {"agree": 2, "disagree": 0, "too_close_to_tell": 1}, "mean_difference": 0.0467, "mean_absolute_difference_as_percent_of_the_mean_size": 5.4, "mean_absolute_difference_in_changes_between_members_as_percent_of_their_mean_size": 3.6}, "CCSD(T) on a cluster against r²SCAN+rVV10": {"on_each_member's_sign": {"agree": 3, "disagree": 0}, "on_each_pair's_order": {"agree": 2, "disagree": 0, "too_close_to_tell": 1}, "mean_difference": 0.0867, "mean_absolute_difference_as_percent_of_the_mean_size": 10.0, "mean_absolute_difference_in_changes_between_members_as_percent_of_their_mean_size": 10.7}, "RPBE against r²SCAN+rVV10": {"on_each_member's_sign": {"agree": 3, "disagree": 0}, "on_each_pair's_order": {"agree": 2, "disagree": 0, "too_close_to_tell": 1}, "mean_difference": 0.52, "mean_absolute_difference_as_percent_of_the_mean_size": 59.8, "mean_absolute_difference_in_changes_between_members_as_percent_of_their_mean_size": 58.9}, "ωB97M-V on a cluster against r²SCAN+rVV10": {"on_each_member's_sign": {"agree": 2, "disagree": 0}, "on_each_pair's_order": {"agree": 0, "disagree": 0, "too_close_to_tell": 1}, "mean_difference": 0.085, "mean_absolute_difference_as_percent_of_the_mean_size": 8.1, "mean_absolute_difference_in_changes_between_members_as_percent_of_their_mean_size": null}}}, {"quantity": "the reaction energy, in eV", "methods_and_checks": ["Plane-wave PAW DFT on slabs in the DFT code, with no zero-point terms. A learned potential proposed the structures, r²SCAN+rVV10 converged them, and any other method is a single point on those. Where 17 saddles from the same search were set against experiments, mostly for small molecules on silicon and metals, r²SCAN+rVV10's energy from the gas was off by 0.38 eV on average (70% of their mean size), and too low in 16. Against seven measured activation energies of eliminations from silanes, halodisilanes and germanes in the gas, r²SCAN+rVV10 with zero-point terms was off by 0.18 eV on average (8%), and missed our mark on the changes between like reactions (0.28 eV off, or about 100% of their mean size). On those molecules ωB97M-V (7%) and CCSD(T) (5%) met our marks. The highest step of one atom's removal didn't predict the measured activation energies of eight whole etches of Si and SiO₂, and missed our mark. Three of those, all by halogens or their atoms, had a stage for which no path to a stable product was found, and the other five were off by 0.8 eV on average (about 80%). RPBE has no dispersion term, so can put a state that dispersion binds, as it does a large adsorbed molecule, far too high. The methods' agreement is therefore also counted without it. A value “on a cluster” is a hybrid's on the slab, corrected to the named method on a cluster that is cut from it, and so isn't independent of that hybrid's. A relay comes back unchanged, so it can't change this energy. Any differences here only show which forms of the surface and the product each case's search found."], "members": [{"member": "H₂O", "note": "Its own record lists a doubt.", "r²SCAN+rVV10": -0.91, "CCSD(T) on a cluster": -0.88, "HSE06-D3(BJ)": -0.73, "rev-vdW-DF2": -0.77, "RPBE": -0.29, "ωB97M-V on a cluster": -0.96}, {"member": "NH₃", "note": "Its own record lists a doubt. It's to the lowest product found, which is at another bond or site than the path. The path's own is -0.84 eV in r²SCAN+rVV10.", "r²SCAN+rVV10": -0.91, "CCSD(T) on a cluster": -0.88, "HSE06-D3(BJ)": -0.73, "rev-vdW-DF2": -0.77, "RPBE": -0.3, "ωB97M-V on a cluster": -0.96}, {"member": "none", "note": "Its own record lists a doubt.", "r²SCAN+rVV10": -0.91, "CCSD(T) on a cluster": -0.91, "HSE06-D3(BJ)": -0.73, "rev-vdW-DF2": -0.77, "RPBE": -0.3, "ωB97M-V": -0.99}], "agreement": {"margin": 0.03, "all methods but CCSD(T) on a cluster and RPBE and ωB97M-V on a cluster": {"on_each_member's_sign": {"agree": 3, "disagree": 0}, "on_each_pair's_order": {"agree": 0, "disagree": 0, "too_close_to_tell": 3}}, "all methods": {"on_each_member's_sign": {"agree": 3, "disagree": 0}, "on_each_pair's_order": {"agree": 0, "disagree": 0, "too_close_to_tell": 3}}, "HSE06-D3(BJ) against r²SCAN+rVV10": {"on_each_member's_sign": {"agree": 3, "disagree": 0}, "on_each_pair's_order": {"agree": 0, "disagree": 0, "too_close_to_tell": 3}, "mean_difference": 0.18, "mean_absolute_difference_as_percent_of_the_mean_size": 19.8, "mean_absolute_difference_in_changes_between_members_as_percent_of_their_mean_size": null}, "rev-vdW-DF2 against r²SCAN+rVV10": {"on_each_member's_sign": {"agree": 3, "disagree": 0}, "on_each_pair's_order": {"agree": 0, "disagree": 0, "too_close_to_tell": 3}, "mean_difference": 0.14, "mean_absolute_difference_as_percent_of_the_mean_size": 15.4, "mean_absolute_difference_in_changes_between_members_as_percent_of_their_mean_size": null}, "CCSD(T) on a cluster against r²SCAN+rVV10": {"on_each_member's_sign": {"agree": 3, "disagree": 0}, "on_each_pair's_order": {"agree": 0, "disagree": 0, "too_close_to_tell": 3}, "mean_difference": 0.02, "mean_absolute_difference_as_percent_of_the_mean_size": 2.2, "mean_absolute_difference_in_changes_between_members_as_percent_of_their_mean_size": null}, "RPBE against r²SCAN+rVV10": {"on_each_member's_sign": {"agree": 3, "disagree": 0}, "on_each_pair's_order": {"agree": 0, "disagree": 0, "too_close_to_tell": 3}, "mean_difference": 0.613, "mean_absolute_difference_as_percent_of_the_mean_size": 67.4, "mean_absolute_difference_in_changes_between_members_as_percent_of_their_mean_size": null}, "ωB97M-V on a cluster against r²SCAN+rVV10": {"on_each_member's_sign": {"agree": 2, "disagree": 0}, "on_each_pair's_order": {"agree": 0, "disagree": 0, "too_close_to_tell": 1}, "mean_difference": -0.05, "mean_absolute_difference_as_percent_of_the_mean_size": 5.5, "mean_absolute_difference_in_changes_between_members_as_percent_of_their_mean_size": null}}}]}